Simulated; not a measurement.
{"formula": "Hf3Mn2Si4", "space_group": "C2/m", "property": "relaxed structure and formation energy", "method": {"name": "r²SCAN", "program": "dft", "known_error": "On magnetic metals in our tests, it missed measured formation enthalpies by 0.08 eV per atom and volumes by 2% on average. Its competing phases and elements may have used any of our builds. Put on one zero, their energies agreed within 0.13 meV per atom in nine of ten, but about one magnetic run in fifty ended in another state."}, "notes": ["A learned potential took the relaxation's first steps, and DFT finished it. No distortion of lower symmetry was looked for, except any that an order of spins or orbitals brings, so the crystal may be unstable against one.", "The values with spin–orbit coupling rest on a further run, with no atom moved and the spins started along c. All the others leave it out.", "The hull is built from a list of measured and predicted phases of these elements, in the same method. Most of those were relaxed by a learned potential and then loosely by DFT, which in a few left the potential's cell as it was.", "In our tests the cohesive energies of 22 transition metals missed by 0.4 eV per atom on average, and a compound carries its elements' errors in proportion.", "The states at the Fermi level are averaged over about 0.1 eV.", "A label such as Hf1 counts that element's sites, in the structure's order.", "The formation energy is relative to hcp Hf, antiferromagnetic δ-Mn (lower in r²SCAN than its usual form) and diamond Si.", "Our list of phases has no other structure of this formula, so none was compared.", "r²SCAN can give a metal moments that are too large, or that the real one lacks, and can choose the wrong order."], "structure": {"cell": {"a": 10.296, "b": 3.837, "c": 7.654, "beta": 111.09}, "sites": [["Hf", "2a", 0, 0, 0], ["Hf", "4i", 0.3741, 0, 0.3051], ["Mn", "4i", 0.3131, 0, 0.6406], ["Si", "4i", 0.0773, 0, 0.4075], ["Si", "4i", 0.2865, 0, 0.9299]], "relaxed_in": "r²SCAN", "before_relaxation": {"source": "a calculated one from the Alexandria database", "space_group": "C2/m", "cell": {"a": 9.718, "b": 4.002, "c": 7.55, "beta": 109.61}, "sites": [["Hf", "2a", 0, 0, 0], ["Hf", "4i", 0.3713, 0, 0.3075], ["Mn", "4i", 0.3216, 0, 0.6447], ["Si", "4i", 0.0908, 0, 0.4073], ["Si", "4i", 0.2833, 0, 0.9252]]}}, "values": {"formation_energy_eV_per_atom": -0.595, "energy_above_hull_meV_per_atom": 110, "cohesive_energy_eV_per_atom": 5.51, "band_gap_eV": 0.0, "states_at_fermi_level_per_eV_per_atom": 0.49, "unenhanced_sommerfeld_coefficient_mJ_per_K2_per_mol_of_atoms": 1.15, "density_g_per_cm3": 8.92, "volume_Å3_per_atom": 15.67, "magnetic_order": "antiferromagnetic", "kind_of_order_is_decided_in_this_method": true, "net_moment_μB_per_formula_unit": 0.0, "formation_energy_with_spin_orbit_eV_per_atom": -0.595, "band_gap_with_spin_orbit_eV": 0.0, "states_at_fermi_level_with_spin_orbit_per_eV_per_atom": 0.49, "dimensions_of_bonding": 3, "is_polar": false, "nearest_neighbours_Å": {"Mn–Si": 2.32, "Hf–Si": 2.68}, "neighbours": {"Hf1": "8 Si (4 at 2.82, 2 at 2.93 and 2 at 3.18 Å), 4 Mn at 3.34 Å and 6 Hf (4 at 3.60 and 2 at 3.72 Å)", "Hf2": "7 Si (1 at 2.68, 4 at 2.74 and 2 at 2.82 Å), 4 Mn (3 at 2.85 and 1 at 3.10 Å) and 4 Hf (1 at 3.17, 2 at 3.60 and 1 at 3.72 Å) [1 more Si at 3.42 Å]", "Mn": "4 Si (2 at 2.32, 1 at 2.33 and 1 at 2.44 Å), 2 Mn at 2.83 Å and 6 Hf (3 at 2.85, 1 at 3.10 and 2 at 3.34 Å)", "Si1": "3 Mn (2 at 2.32 and 1 at 2.44 Å), 1 Si at 2.48 Å and 5 Hf (2 at 2.74, 2 at 2.82 and 1 at 2.93 Å)", "Si2": "1 Mn at 2.33 Å, 2 Si at 2.44 Å and 6 Hf (5 at 2.68 to 2.82 and 1 at 3.18 Å)"}, "lowest_mixture_of_other_formulas": [{"formula": "HfMnSi2", "space_group": "Pbam", "share_of_atoms": 0.444, "formation_energy_eV_per_atom": -0.614, "structure_is_from": "the Materials Project"}, {"formula": "HfMnSi", "space_group": "Pnma", "share_of_atoms": 0.333, "formation_energy_eV_per_atom": -0.723, "structure_is_from": "the Materials Project"}, {"formula": "HfSi", "space_group": "Pnma", "share_of_atoms": 0.222, "formation_energy_eV_per_atom": -0.857, "structure_is_from": "the Materials Project"}], "energy_above_that_mixture_meV_per_atom": 110}, "run_times": {"relaxation_and_ground_state": ["The learned potential PET-OMat, first guess at the structure, which DFT may not use (9 atoms): 7 s on 4 vCPUs (AMD EPYC).", "r²SCAN single point, 6 runs (9 atoms): from 11 s (240 k-points, light settings) to 28 s (240 k-points, spin-polarised, light settings) on 4 vCPUs (AMD EPYC), summing to 1.7 min.", "r²SCAN single point, 30 runs: from 8 s (9 atoms, 240 k-points, spin-polarised, light settings) to 47 s (18 atoms, 330 k-points, spin-polarised) on 16 vCPUs, summing to 10 min.", "r²SCAN relaxation, 8 runs: from 12 s (9 atoms, 288 k-points, spin-polarised, 3 steps) to 83 s (18 atoms, 120 k-points, spin-polarised, 8 steps) on 16 vCPUs, summing to 4.2 min.", "r²SCAN single point with band energies (18 atoms, 400 k-points, bands at 236 k-points, spin-polarised): 96 s on 16 vCPUs (AMD EPYC).", "r²SCAN single point with density of states (18 atoms, 60 k-points, 480-point k-mesh for the density of states, spin-polarised): 34 s on 16 vCPUs (Intel Xeon).", "r²SCAN+SOC single point with density of states (18 atoms, 60 k-points, 480-point k-mesh for the density of states): 2.0 min on 16 vCPUs (AMD EPYC).", "Together these used 5.1 vCPU-hours."]}}